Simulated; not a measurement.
{"formula": "Na2Se", "space_group": "Fm-3m", "property": "phonon spectrum", "method": {"name": "harmonic phonons by finite displacements in r²SCAN+rVV10", "program": "The DFT code for the forces and phonopy 4.13 for the interpolation, with our own scripts for the force constants and sums", "known_error": "In our tests of r²SCAN on insulators without moments, the highest optical frequency at Γ, without any longitudinal shift, was typically 1.3% from the measured one (91 crystals) and the entropy at 298 K 1.2% (62), with nine in ten within about 6 and 4%, but one soft polar mode was 30% too low."}, "notes": ["The force constants are from frozen waves at 11 distinct wavevectors, on a superlattice that is at least 23 Å across.", "The LO–TO splitting is from Born charges and ε∞ found by perturbation theory with r²SCAN.", "The optical frequencies at Γ are without the shift of the longitudinal modes.", "The sums over the modes are given whether or not the crystal survives to each temperature, and leave out anharmonicity and thermal expansion.", "An instability between the calculated wavevectors could be missed, as could a weak one to a uniform strain.", "The Debye temperature is that of a Debye spectrum with the same mean frequency, and can lie far from the usual one, which rests on the sound waves.", "The dispersion's lines are in the reciprocal axes of the conventional cell, and run from Γ up to the wave that doubles the primitive cell. A point with * is interpolated, which is least sure for the lowest branches, and can make a real mode imaginary. At ζ = 0 the longitudinal modes have their shift for that direction.", "The remaining notes are on the crystal's structure and ground state.", "The gap in r²SCAN+rVV10 is typically 20 to 30% too narrow, by our tests."], "caution": "The crystal's structure or ground state is in some doubt; see the notes after the results.", "values": {"has_imaginary_modes": false, "highest_frequency_cm-1": 234, "optical_frequencies_at_gamma_cm-1": [168, 168, 168, 183, 183, 183], "highest_longitudinal_frequency_at_gamma_cm-1": 225, "frequencies_at_zone_boundary_cm-1": {"L": [69, 69, 135, 163, 163, 167, 178, 178, 195], "X": [99, 99, 117, 124, 124, 133, 198, 198, 234]}, "dispersion_cm-1": {"(ζ, 0, 0)": {"ζ = 0": [0, 0, 0, 168, 168, 183, 183, 183, 225], "ζ = 1/4*": [30, 30, 52, 162, 162, 175, 188, 188, 225], "ζ = 1/2": [59, 59, 95, 152, 152, 154, 191, 191, 228], "ζ = 3/4*": [84, 84, 123, 129, 137, 137, 196, 196, 232], "ζ = 1": [99, 99, 117, 124, 124, 133, 198, 198, 234]}, "(ζ, ζ, 0)": {"ζ = 0": [0, 0, 0, 168, 168, 183, 183, 183, 225], "ζ = 1/4": [42, 43, 71, 159, 172, 175, 181, 182, 221], "ζ = 1/2": [74, 82, 117, 141, 155, 168, 182, 183, 214], "ζ = 3/4": [93, 109, 116, 124, 134, 148, 192, 193, 222], "ζ = 1": [99, 99, 117, 124, 124, 133, 198, 198, 234]}, "(ζ, ζ, ζ)": {"ζ = 0": [0, 0, 0, 168, 168, 183, 183, 183, 225], "ζ = 1/8*": [26, 26, 45, 167, 167, 181, 183, 183, 222], "ζ = 1/4*": [48, 48, 87, 166, 166, 174, 181, 181, 214], "ζ = 3/8*": [63, 63, 121, 164, 164, 168, 178, 178, 203], "ζ = 1/2": [69, 69, 135, 163, 163, 167, 178, 178, 195]}}, "density_of_states": {"bin_width_cm-1": 20, "percent_of_modes": [0, 1, 3, 8, 10, 6, 15, 14, 14, 16, 8, 4]}, "mean_frequency_cm-1": 146, "mean_frequency_by_element_cm-1": {"Na": 163, "Se": 112}, "debye_temperature_of_the_mean_frequency_K": 279, "widest_gap_cm-1": 0, "zero_point_energy_meV_per_atom": 27.1, "vibrational_free_energy_meV_per_atom": {"50 K": 27, "100 K": 22, "200 K": 1, "298 K": -31, "600 K": -173, "1000 K": -421}, "vibrational_entropy_J_per_K_mol_atoms": {"50 K": 3.7, "100 K": 12.6, "200 K": 26.7, "298 K": 36.0, "600 K": 53.0, "1000 K": 65.7}, "isochoric_heat_capacity_J_per_K_mol_atoms": {"50 K": 8.1, "100 K": 17.4, "200 K": 22.6, "298 K": 23.8, "600 K": 24.7, "1000 K": 24.8}, "isochoric_specific_heat_at_298_K_J_per_g_K": 0.573, "mean_on_site_force_constant_N_per_m": {"Na": 38, "Se": 66}, "rms_displacement_along_one_axis_at_298_K_Å": {"Na": 0.137, "Se": 0.114}, "rms_displacement_along_one_axis_at_0_K_Å": {"Na": 0.071, "Se": 0.047}}, "structure": {"cell": {"a": 6.751}, "sites": [["Na", "8c", 0.25, 0.25, 0.25], ["Se", "4a", 0, 0, 0]], "relaxed_in": "r²SCAN+rVV10", "starting_structure": "a measured one from the Crystallography Open Database"}, "ground_state": {"method": "r²SCAN+rVV10", "program": "dft", "energy_above_hull_meV_per_atom": 0, "magnetic_order": "none"}, "notes_on_the_results": {"notes": ["The zone's boundary is listed only where a wave doubles the cell. The softest mode there has 76% of its kinetic energy on Se and 24% on Na, and moves the atoms mostly across the wavevector. Se moves furthest.", "The spectrum has no gap wider than 6 cm⁻¹.", "The remaining notes are on the crystal's structure and ground state.", "Learned potentials relaxed some other structures of this formula and put them higher, and DFT didn't calculate them, so one may still be lower."]}, "run_times": {"this_property": ["r²SCAN+rVV10 single point, 6 runs: from 4 s (3 atoms, 256 k-points) to 15 s (6 atoms, 128 k-points) on 4 vCPUs (AMD EPYC), summing to 67 s.", "r²SCAN+rVV10 single point, 17 runs: from 6 s (12 atoms, 64 k-points) to 23 s (24 atoms, 32 k-points) on 16 vCPUs (AMD EPYC), summing to 4.3 min.", "r²SCAN DFPT permittivity and Born charges with their ground state (3 atoms, 6×6×6 k-mesh, further k-points of its own for the field's response): 9 s on 4 vCPUs (AMD EPYC).", "phonopy, phonon spectrum and thermal properties from given force constants (3 atoms): 2 s on 4 vCPUs (AMD EPYC).", "phonopy, phonon density of states from given force constants (3 atoms): 4 s on 4 vCPUs (AMD EPYC).", "phonopy, phonon dispersion from given force constants (3 atoms): 2 s on 4 vCPUs (AMD EPYC).", "Together these used 75 vCPU-minutes."]}}